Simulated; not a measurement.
{"formula": "KLiMgS2", "space_group": "I-4m2", "property": "effective masses", "method": {"name": "r²SCAN without spin–orbit coupling or phonons, as the bare bands' conductivity masses, averaged over each edge's carriers at 300 K", "program": "The DFT code and BoltzTraP2 26.3.1", "known_error": "In our tests against HSE06 with spin–orbit coupling, r²SCAN's mean masses were 8% off for the electrons of 12 semiconductors and 13% off for the holes of nine, which were mostly too light."}, "notes": ["A carrier's mass is the harmonic mean over directions.", "The distance to the next band is the least at one k-point, among the states within 0.1 eV of the edge.", "Coordinates of k are in the reciprocal axes of the conventional cell.", "The remaining notes are on the crystal's structure and ground state.", "The gap in r²SCAN is typically 20 to 30% too narrow, by our tests."], "values": {"electron_mass_mₑ": 0.33, "electron_masses_by_direction_mₑ": {"in the ab plane": 0.31, "along c": 0.38}, "electron_density_of_states_mass_mₑ": 0.32, "effective_density_of_conduction_states_at_300_K_per_cm3": 4.6e+18, "conduction_bottom_at": "Γ", "distance_to_the_next_conduction_band_eV": 0.79, "hole_mass_mₑ": 1.3, "hole_masses_by_direction_mₑ": {"in the ab plane": 1.8, "along c": 0.88}, "hole_density_of_states_mass_mₑ": 3.3, "effective_density_of_valence_states_at_300_K_per_cm3": 1.5e+20, "valence_top_at": "near k = (0.2, 0.2, 0)", "distance_to_the_next_valence_band_eV": 0.25}, "structure": {"cell": {"a": 4.086, "c": 13.317}, "sites": [["K", "2a", 0, 0, 0], ["Li", "2c", 0, 0.5, 0.25], ["Mg", "2d", 0, 0.5, 0.75], ["S", "4e", 0, 0, 0.3508]], "relaxed_in": "r²SCAN", "starting_structure": "a calculated one, made by putting other elements into a structure from the Materials Project or the Crystallography Open Database and relaxing it with the learned potential PET-OMat"}, "ground_state": {"method": "r²SCAN", "program": "dft", "energy_above_hull_meV_per_atom": 0, "magnetic_order": "none"}, "run_times": {"this_property": ["r²SCAN single point with band energies, 7 runs (5 atoms, 100 k-points): from 6 s (bands at 39 k-points) to 24 s (bands at 320 k-points) on 4 vCPUs (Intel Xeon), summing to 93 s.", "BoltzTraP2, band interpolation and Boltzmann transport (5 atoms, 4 bands, 558 irreducible k-points): 23 s on 4 vCPUs (Intel Xeon).", "Together these used 7.7 vCPU-minutes."]}}